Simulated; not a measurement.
{"formula": "C4H6ClLiO6", "space_group": "P-1", "property": "Seebeck coefficient against doping and temperature", "of": {"carriers": "electrons"}, "method": {"name": "Boltzmann equation at a constant relaxation time, on r²SCAN's bands with spin–orbit coupling and without rVV10", "program": "The DFT code and BoltzTraP2 26.3.1", "known_error": "In our only tests with gaps over 1 eV in r²SCAN, on three oxides and TiCoSb, whose gaps reach 2.2 eV, it fell short of all 14 measured coefficients, typically by a third. Our checks add no k-points between the lines that a note describes, so a value can occasionally be off by several times what they show, above all where many bands cross near an edge, as in a supercell."}, "notes": ["Each mass is that of one parabolic band with as many electrons and the same conductivity or Seebeck coefficient.", "While one sign of carrier conducts, the coefficient depends on how the relaxation time changes with energy, and not on its length. The second set of values has scattering in proportion to the density of states, which in doped crystals missed measurements by more, nearly always falling short, and sometimes had the wrong sign.", "The highest power factor is sought among the dopings of 10¹⁷ to 10²¹ per cm³ that give the coefficient the carriers' own sign, and leave the Fermi level within 0.5 eV of the gap.", "Doping only moves the Fermi level in the static crystal's bands, which is crude at 10²¹ per cm³. Phonon drag and polarons are left out, and whether the crystal can be so doped or so heated isn't calculated.", "The remaining notes are on the crystal's structure and ground state.", "The gap in r²SCAN+rVV10 is typically 20 to 30% too narrow, by our tests."], "caution": "Some of these results are doubtful; see the notes after them.", "structure": {"cell": {"a": 4.95, "b": 7.868, "c": 9.58, "alpha": 88.69, "beta": 81.65, "gamma": 73.31}, "sites": [["Li", "2i", 0.0702, 0.1236, 0.4063], ["H", "2i", -0.0015, 0.2229, 0.0316], ["H", "2i", 0.0212, 0.4683, 0.8745], ["H", "2i", 0.1891, 0.3955, 0.6252], ["H", "2i", 0.3311, 0.0861, 0.9445], ["H", "2i", 0.3895, 0.3788, 0.8855], ["H", "2i", 0.4621, 0.209, 0.6644], ["C", "2i", 0.0572, 0.171, 0.706], ["C", "2i", 0.1394, 0.1927, 0.9319], ["C", "2i", 0.2039, 0.3504, 0.8544], ["C", "2i", 0.2441, 0.2903, 0.7007], ["O", "2i", 0.0108, 0.8781, 0.1643], ["O", "2i", 0.0303, 0.8844, 0.3926], ["O", "2i", 0.1848, 0.7171, 0.7022], ["O", "2i", 0.3371, 0.4606, 0.3497], ["O", "2i", 0.4485, 0.1468, 0.3584], ["O", "2i", 0.4919, 0.2879, 0.1383], ["Cl", "2i", 0.4806, 0.7026, 0.7151]], "relaxed_in": "r²SCAN+rVV10", "starting_structure": "a measured one from the Crystallography Open Database"}, "values": {"net_doping_per_cm3": [1e+18, 1e+19, 1e+20, 1e+21], "seebeck_coefficient_microvolt_per_K": {"300 K": [-720, -522, -324, -136], "600 K": [-775, -577, -378, -179], "900 K": [-792, -593, -394, -191]}, "seebeck_coefficient_with_scattering_by_density_of_states_microvolt_per_K": {"300 K": [-699, -501, -303, -118], "600 K": [-767, -569, -371, -176], "900 K": [-789, -591, -392, -191]}, "seebeck_coefficient_by_axis_microvolt_per_K": {"best conducting": {"300 K": [-728, -529, -332, -143], "600 K": [-781, -582, -384, -183], "900 K": [-795, -596, -397, -194]}, "second": {"300 K": [-679, -480, -281, -78], "600 K": [-726, -528, -329, -129], "900 K": [-754, -556, -357, -157]}, "third": {"300 K": [-681, -483, -285, -99], "600 K": [-742, -544, -346, -149], "900 K": [-771, -573, -374, -174]}}, "conductivity_over_relaxation_time_1e18_per_ohm_m_s": {"300 K": [0.0046, 0.046, 0.46, 4.2], "600 K": [0.0038, 0.038, 0.38, 3.6], "900 K": [0.0032, 0.032, 0.32, 3.0]}, "conductivity_over_relaxation_time_by_axis_1e18_per_ohm_m_s": {"best conducting": {"300 K": [0.012, 0.12, 1.2, 11], "600 K": [0.01, 0.1, 1.0, 9.8], "900 K": [0.0088, 0.088, 0.87, 8.3]}, "second": {"300 K": [0.0019, 0.019, 0.18, 1.3], "600 K": [0.001, 0.01, 0.1, 0.8], "900 K": [0.00071, 0.0071, 0.07, 0.58]}, "third": {"300 K": [0.00024, 0.0024, 0.023, 0.17], "600 K": [0.00015, 0.0015, 0.015, 0.12], "900 K": [0.00011, 0.0011, 0.011, 0.095]}}, "fermi_level_above_the_conduction_band_bottom_eV": {"300 K": [-0.16, -0.1, -0.04, 0.04], "600 K": [-0.37, -0.25, -0.13, 0.0], "900 K": [-0.59, -0.41, -0.23, -0.04]}, "conductivity_mass_in_electron_masses": {"300 K": [6.1, 6.1, 6.1, 6.7], "600 K": [7.3, 7.3, 7.4, 7.8], "900 K": [8.8, 8.8, 8.9, 9.4]}, "seebeck_mass_in_electron_masses": {"300 K": [5.8, 5.8, 5.7, 5.3], "600 K": [4.4, 4.4, 4.4, 4.0], "900 K": [3.4, 3.4, 3.3, 3.0]}, "highest_power_factor_over_relaxation_time_1e10_W_per_m_K2_s": {"300 K": 8.1, "600 K": 11, "900 K": 11}, "doping_at_that_power_factor_per_cm3": {"300 K": 7e+20, "600 K": 9e+20, "900 K": 9e+20}, "seebeck_coefficient_at_that_power_factor_microvolt_per_K": {"300 K": -165, "600 K": -189, "900 K": -198}, "gap_of_these_bands_eV": 5.72}, "ground_state": {"method": "r²SCAN+rVV10", "program": "dft", "energy_above_hull_meV_per_atom": 595, "magnetic_order": "none"}, "notes_on_the_results": {"notes": ["The electrons are so heavy that they may hop rather than move in bands, which the calculation assumes.", "The bands have a gap of 5.72 eV, against a gap of 5.72 eV without spin–orbit coupling.", "Within 0.3 eV of their bottom, the conduction bands have minima at the zone-boundary point k = (0.5, 0.5, 0.5) (one valley) and at the zone-boundary point k = (0.5, 0, 0.5) (one valley, 0.07 eV higher). Here k is in the reciprocal axes of the conventional cell. Valleys with a barrier of under 15 meV between them count as one. Where two bands cross, the interpolation can make the crossing look like a valley.", "The sums count the calculated bands' states within 1.2 eV of the band edges, with BoltzTraP2's limit on the Fermi function's argument (fd._FD_XMAX) set to 60. For the second set, our script finds the mean squared velocity at each energy in bins of 0.005 meV, on up to eight randomly shifted k-meshes.", "BoltzTraP2 interpolated the bands from 724 k-points that symmetry leaves distinct, and misses further points near the edges by about 1 meV. The crystal's lattice planes lie up to 9.5 Å apart, so each k-point near a band edge was put on a line of 16 across the zone, at right angles to those planes. As a check, the sums were repeated with lines of half as many, and with a Fourier series that is smoother from one line to the next, each time with other random shifts. That changes the given tables of Seebeck coefficients and conductivities by 1% or less, with a coefficient's size taken as at least 86 μV/K and at most 500.", "The values without an axis are for grains of all orientations side by side. In so low a symmetry the axes are the conductivity's principal ones, which are found anew at each doping and temperature. It can conduct under 5% as well along the third as it does at best, so the coefficient there is of little use."]}, "run_times": {"this_property": ["r²SCAN single point, 2 runs (36 atoms): 8 s (30 k-points) and 14 s (112 k-points) on 16 vCPUs (AMD EPYC).", "r²SCAN single point with band energies, 2 runs (36 atoms, 30 k-points): 14 s (bands at 69 k-points) and 17 s (bands at 116 k-points) on 16 vCPUs (AMD EPYC).", "r²SCAN+SOC single point with band energies, 2 runs (36 atoms, 30 k-points): 67 s (bands at 58 k-points) and 1.9 min (bands at 108 k-points) on 16 vCPUs (Intel Xeon).", "r²SCAN+SOC single point with band energies, 3 runs (36 atoms, 30 k-points, bands at 200 k-points): 80 s to 5.8 min each on 16 vCPUs (Intel Xeon), summing to 8.9 min.", "BoltzTraP2, band interpolation and Boltzmann transport, 3 runs (36 atoms, 13 bands): from 21 s (364 irreducible k-points) to 34 s (724 irreducible k-points) on 4 vCPUs (Intel Xeon), summing to 84 s.", "BoltzTraP2, band interpolation and search for valleys (36 atoms, 13 bands, 130 irreducible k-points): 2 s on 4 vCPUs (Intel Xeon).", "Together these used 3.5 vCPU-hours."]}}